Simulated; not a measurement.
{"formula": "ScMgBi2", "space_group": "R3m", "property": "Bader charges", "method": {"name": "r²SCAN+rVV10, with Bader's analysis of the density", "program": "our DFT code", "known_error": "In our tests on over 100 crystals, our DFT code's and VASP's mean charges of an element differed by 0.01 e in the median, and by about 0.3 e at most, in perchlorates, where our DFT code's match a calculation with all the electrons."}, "notes": ["Sites are numbered by element in the order of the structure's list, and are given only where an element's atoms differ by 0.05 e or more.", "A Bader charge is not an oxidation state: in a salt it's usually smaller, and in an alloy it also counts how the atoms share the space.", "Our own script averages the atoms' charges, and gives any maximum of the density on a bond between two like atoms of a non-metal or metalloid to those atoms.", "Electrons between the atoms, as in an electride, count as an atom's unless the density has a maximum there.", "The values leave out spin–orbit coupling."], "values": {"mean_charges_e": {"Sc": 1.5, "Mg": 1.55, "Bi": -1.52}, "charges_of_unlike_sites_e": {"Bi1": -1.47, "Bi2": -1.57}, "mean_basin_volumes_Å3": {"Sc": 13.0, "Mg": 8.0, "Bi": 45.2}}, "structure": {"cell": {"a": 4.399, "c": 19.93}, "sites": [["Sc", "3a", 0, 0, 0], ["Mg", "3a", 0, 0, 0.1701], ["Bi", "3a", 0, 0, 0.4136], ["Bi", "3a", 0, 0, 0.5877]], "relaxed_in": "r²SCAN+rVV10", "starting_structure": "a calculated one from the Alexandria database"}, "ground_state": {"method": "r²SCAN+rVV10", "program": "our DFT code", "energy_above_hull_meV_per_atom": 118, "magnetic_order": "none"}, "run_times": {"this_property": ["Our DFT code, r²SCAN+rVV10 single point with Bader charges (4 atoms, 2,048 k-points): 28 s on 4 vCPUs (AMD EPYC)."]}}